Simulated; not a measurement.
{"series": "The ions of MH(PF3)3, in the gas", "what_changes": "the central atom, M", "about": "These values are gathered from the members' own records, and the series may have further members that aren't given here. A pair of members is compared in the methods that have both. The methods disagree on it if two put it in opposite orders, each by more than any stated margin, and it's otherwise too close to tell if one is within that margin. Signs are counted likewise. A percentage is null where the mean size is within the margin. Agreement between methods doesn't show that they're right.", "quantities": [{"quantity": "the vertical ionisation energy, in eV", "methods_and_checks": ["Single points in PySCF, in a triple-zeta basis with diffuse functions (quadruple zeta for CCSD(T)), on ωB97X-D3(BJ) structures, with a shared spin–orbit shift and, unless the value is vertical, zero-point energy. A member may never have been made. The check that follows covers only the members that are marked as within it. On 24 measured vertical ionisation energies of transition metals' compounds (d⁰ and d¹⁰ halides and oxides, metallocenes and two carbonyls), ωB97M-V is off by a mean of 0.22 eV (2.3%), which passes the limit of 5% that was set beforehand, as do its trends."], "members": [{"member": "RuH(PF3)3", "ωB97M-V": 8.17, "PBE0-D3(BJ)": 8.21, "r²SCAN-D4": 8.11, "B2GP-PLYP-D3(BJ)": 8.31}, {"member": "RhH(PF3)3", "ωB97M-V": 8.84, "PBE0-D3(BJ)": 8.79, "r²SCAN-D4": 8.78, "B2GP-PLYP-D3(BJ)": 9.14}, {"member": "IrH(PF3)3", "ωB97M-V": 8.87, "PBE0-D3(BJ)": 8.9, "r²SCAN-D4": 8.88, "B2GP-PLYP-D3(BJ)": 9.2}], "agreement": {"margin": 0.05, "all methods": {"on_each_member's_sign": {"agree": 3, "disagree": 0}, "on_each_pair's_order": {"agree": 2, "disagree": 0, "too_close_to_tell": 1}}, "PBE0-D3(BJ) against ωB97M-V": {"on_each_member's_sign": {"agree": 3, "disagree": 0}, "on_each_pair's_order": {"agree": 2, "disagree": 0, "too_close_to_tell": 1}, "mean_difference": 0.00667, "mean_absolute_difference_as_percent_of_the_mean_size": 0.5, "mean_absolute_difference_in_changes_between_members_as_percent_of_their_mean_size": 12.9}, "r²SCAN-D4 against ωB97M-V": {"on_each_member's_sign": {"agree": 3, "disagree": 0}, "on_each_pair's_order": {"agree": 2, "disagree": 0, "too_close_to_tell": 1}, "mean_difference": -0.0367, "mean_absolute_difference_as_percent_of_the_mean_size": 0.5, "mean_absolute_difference_in_changes_between_members_as_percent_of_their_mean_size": 10.0}, "B2GP-PLYP-D3(BJ) against ωB97M-V": {"on_each_member's_sign": {"agree": 3, "disagree": 0}, "on_each_pair's_order": {"agree": 2, "disagree": 0, "too_close_to_tell": 1}, "mean_difference": 0.257, "mean_absolute_difference_as_percent_of_the_mean_size": 3.0, "mean_absolute_difference_in_changes_between_members_as_percent_of_their_mean_size": 27.1}}}, {"quantity": "the adiabatic ionisation energy, in eV", "methods_and_checks": ["Single points in PySCF, in a triple-zeta basis with diffuse functions (quadruple zeta for CCSD(T)), on ωB97X-D3(BJ) structures, with a shared spin–orbit shift and, unless the value is vertical, zero-point energy. A member may never have been made. Each ion has the lowest form that any start reached. Other isomers weren't searched for, and may lie lower. The check that follows covers only the members that are marked as within it. On 23 measured adiabatic ionisation energies of transition metals' compounds (small oxides, carbonyls, Cp compounds and three monofluorides), ωB97M-V is off by a mean of 0.22 eV (2.9%), which passes the limit of 5% that was set beforehand, as do its trends."], "members": [{"member": "RuH(PF3)3", "ωB97M-V": 7.21, "PBE0-D3(BJ)": 7.24, "r²SCAN-D4": 7.24, "B2GP-PLYP-D3(BJ)": 7.27}, {"member": "RhH(PF3)3", "ωB97M-V": 8.31, "PBE0-D3(BJ)": 8.3, "r²SCAN-D4": 8.36, "B2GP-PLYP-D3(BJ)": 8.63}, {"member": "IrH(PF3)3", "ωB97M-V": 8.25, "PBE0-D3(BJ)": 8.3, "r²SCAN-D4": 8.34, "B2GP-PLYP-D3(BJ)": 8.57}], "agreement": {"margin": 0.05, "all methods": {"on_each_member's_sign": {"agree": 3, "disagree": 0}, "on_each_pair's_order": {"agree": 2, "disagree": 0, "too_close_to_tell": 1}}, "PBE0-D3(BJ) against ωB97M-V": {"on_each_member's_sign": {"agree": 3, "disagree": 0}, "on_each_pair's_order": {"agree": 2, "disagree": 0, "too_close_to_tell": 1}, "mean_difference": 0.0233, "mean_absolute_difference_as_percent_of_the_mean_size": 0.4, "mean_absolute_difference_in_changes_between_members_as_percent_of_their_mean_size": 5.5}, "r²SCAN-D4 against ωB97M-V": {"on_each_member's_sign": {"agree": 3, "disagree": 0}, "on_each_pair's_order": {"agree": 2, "disagree": 0, "too_close_to_tell": 1}, "mean_difference": 0.0567, "mean_absolute_difference_as_percent_of_the_mean_size": 0.7, "mean_absolute_difference_in_changes_between_members_as_percent_of_their_mean_size": 5.5}, "B2GP-PLYP-D3(BJ) against ωB97M-V": {"on_each_member's_sign": {"agree": 3, "disagree": 0}, "on_each_pair's_order": {"agree": 3, "disagree": 0}, "mean_difference": 0.233, "mean_absolute_difference_as_percent_of_the_mean_size": 2.9, "mean_absolute_difference_in_changes_between_members_as_percent_of_their_mean_size": 23.6}}}, {"quantity": "the adiabatic electron affinity, in eV", "methods_and_checks": ["Single points in PySCF, in a triple-zeta basis with diffuse functions (quadruple zeta for CCSD(T)), on ωB97X-D3(BJ) structures, with a shared spin–orbit shift and, unless the value is vertical, zero-point energy. A member may never have been made. Each ion has the lowest form that any start reached. Other isomers weren't searched for, and may lie lower. The check that follows covers only the members that are marked as within it. On 36 measured adiabatic electron affinities of transition metals' compounds (mostly oxides and carbonyls, with only two halides), ωB97M-V is off by a mean of 0.20 eV (9.8%), which passes the limit of 12% that was set beforehand, as do its trends."], "members": [{"member": "RuH(PF3)3", "ωB97M-V": 2.86, "PBE0-D3(BJ)": 2.84, "r²SCAN-D4": 2.87, "B2GP-PLYP-D3(BJ)": 3.2}, {"member": "RhH(PF3)3", "ωB97M-V": 1.94, "PBE0-D3(BJ)": 1.98, "r²SCAN-D4": 2.12, "B2GP-PLYP-D3(BJ)": 2.06}, {"member": "IrH(PF3)3", "ωB97M-V": 2.15, "PBE0-D3(BJ)": 2.18, "r²SCAN-D4": 2.26, "B2GP-PLYP-D3(BJ)": 2.15}], "agreement": {"margin": 0.05, "all methods": {"on_each_member's_sign": {"agree": 3, "disagree": 0}, "on_each_pair's_order": {"agree": 3, "disagree": 0}}, "PBE0-D3(BJ) against ωB97M-V": {"on_each_member's_sign": {"agree": 3, "disagree": 0}, "on_each_pair's_order": {"agree": 3, "disagree": 0}, "mean_difference": 0.0167, "mean_absolute_difference_as_percent_of_the_mean_size": 1.3, "mean_absolute_difference_in_changes_between_members_as_percent_of_their_mean_size": 6.5}, "r²SCAN-D4 against ωB97M-V": {"on_each_member's_sign": {"agree": 3, "disagree": 0}, "on_each_pair's_order": {"agree": 3, "disagree": 0}, "mean_difference": 0.1, "mean_absolute_difference_as_percent_of_the_mean_size": 4.3, "mean_absolute_difference_in_changes_between_members_as_percent_of_their_mean_size": 18.5}, "B2GP-PLYP-D3(BJ) against ωB97M-V": {"on_each_member's_sign": {"agree": 3, "disagree": 0}, "on_each_pair's_order": {"agree": 3, "disagree": 0}, "mean_difference": 0.153, "mean_absolute_difference_as_percent_of_the_mean_size": 6.6, "mean_absolute_difference_in_changes_between_members_as_percent_of_their_mean_size": 37.0}}}, {"quantity": "the peak of the total cross section for ionisation by electrons, in Å²", "methods_and_checks": ["The binary-encounter-Bethe (BEB) model, on PySCF's Hartree–Fock orbitals with its threshold moved to DFT's ionisation energy, or on G₀W₀'s levels from ωB97X-D3(BJ). Both have core potentials beyond Ne. On 1 measured peak cross section of a transition metal's compound, BEB on Hartree–Fock's levels is off by 0.30 Å² (2.0%), but that is too few to judge."], "members": [{"member": "RuH(PF3)3", "BEB on Hartree–Fock's levels": 19.5, "BEB on G₀W₀'s levels": 23.9}, {"member": "RhH(PF3)3", "BEB on Hartree–Fock's levels": 19.8, "BEB on G₀W₀'s levels": 24.1}, {"member": "IrH(PF3)3", "BEB on Hartree–Fock's levels": 20.2, "BEB on G₀W₀'s levels": 24.4}], "agreement": {"BEB on G₀W₀'s levels against BEB on Hartree–Fock's levels": {"on_each_member's_sign": {"agree": 3, "disagree": 0}, "on_each_pair's_order": {"agree": 3, "disagree": 0}, "mean_difference": 4.3, "mean_absolute_difference_as_percent_of_the_mean_size": 21.7, "mean_absolute_difference_in_changes_between_members_as_percent_of_their_mean_size": 28.6}}}, {"quantity": "the mean static electronic polarisability, in Å³", "methods_and_checks": ["ωB97M-V without its VV10 term, in PySCF, with all electrons in x2c-TZVPPall and diffuse functions. The polarisability is the electronic part alone, from the dipole in small static fields. The check that follows covers only the members that are marked as within it. On 16 measured polarisabilities (of hydrides, halides, three metallocenes and OsO4), ωB97M-V is off by a mean of 0.31 Å³ (3.6%), which passes the limit of 6% that was set beforehand, as do its trends."], "members": [{"member": "RuH(PF3)3", "ωB97M-V": 16.1}, {"member": "RhH(PF3)3", "ωB97M-V": 16.1}, {"member": "IrH(PF3)3", "ωB97M-V": 16.4}]}]}